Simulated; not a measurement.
{"formula": "RaLaMgRuO6", "space_group": "I-4", "property": "relaxed structure and formation energy", "method": {"name": "r²SCAN", "program": "dft", "known_error": "On oxides and halides in our tests, it missed measured formation enthalpies by 0.07 eV per atom and volumes by 1% on average."}, "notes": ["A learned potential took the relaxation's first steps, and DFT finished it. No distortion of lower symmetry was looked for, except any that an order of spins or orbitals brings, so the crystal may be unstable against one.", "The values with spin–orbit coupling rest on a further run, with no atom moved and the spins started along c. All the others leave it out.", "The hull is built from a list of measured and predicted phases of these elements, in the same method. Most of those were relaxed by a learned potential and then loosely by DFT, which in a few left the potential's cell as it was.", "In our tests the cohesive energies of 22 transition metals missed by 0.4 eV per atom on average, and a compound carries its elements' errors in proportion.", "A label such as O1 counts that element's sites, in the structure's order.", "Our list of phases has no other structure of this formula, so none was compared.", "Nearly all the compounds of Ra from which the hull is built are copies of like elements' compounds, so a missing competing phase is likelier than usual.", "Radium has no stable isotope, so this crystal is radioactive.", "Its gap is called direct or indirect in the zone of the magnetic cell, which is twice as large as the crystal's primitive cell and folds its bands.", "The magnetic orders were compared without spin–orbit coupling, which is strong on Ru, and can change which is lowest.", "r²SCAN can choose the wrong magnetic order, or give one to a crystal that really has none."], "caution": "Some of these results are doubtful; see the notes after them.", "structure": {"cell": {"a": 5.648, "c": 8.133}, "sites": [["Ra", "2a", 0, 0, 0], ["La", "2b", 0, 0, 0.5], ["Mg", "2c", 0, 0.5, 0.25], ["Ru", "2d", 0, 0.5, 0.75], ["O", "4f", 0, 0.5, 0.5084], ["O", "8g", 0.2017, 0.2176, 0.7312]], "relaxed_in": "r²SCAN", "before_relaxation": {"source": "a guess, made by putting other elements into another crystal's structure, with its cell estimated from like compounds, by learned potentials and a fit to DFT's volumes", "space_group": "I-4", "cell": {"a": 5.614, "c": 8.06}, "sites": [["Ra", "2a", 0, 0, 0], ["La", "2b", 0, 0, 0.5], ["Mg", "2c", 0, 0.5, 0.25], ["Ru", "2d", 0, 0.5, 0.75], ["O", "4f", 0, 0.5, 0.5056], ["O", "8g", 0.2061, 0.2161, 0.7354]]}}, "values": {"formation_energy_eV_per_atom": -2.581, "energy_above_hull_meV_per_atom": 48, "cohesive_energy_eV_per_atom": 5.63, "band_gap_eV": 1.23, "gap_is_direct": false, "least_direct_gap_eV": 1.32, "density_g_per_cm3": 7.5, "volume_Å3_per_atom": 12.97, "magnetic_order": "antiferromagnetic", "kind_of_order_is_decided_in_this_method": true, "net_moment_μB_per_formula_unit": 0.0, "formation_energy_with_spin_orbit_eV_per_atom": -2.582, "band_gap_with_spin_orbit_eV": 1.2, "dimensions_of_bonding": 3, "is_polar": false, "nearest_neighbours_Å": {"Ru–O": 1.97, "Mg–O": 2.09, "La–O": 2.52, "Ra–O": 2.75}, "neighbours": {"Ra": "12 O (4 at 2.75, 4 at 2.82 and 4 at 2.99 Å) [distorted RaO₁₂ cuboctahedron]", "La": "12 O (4 at 2.52, 4 at 2.82 and 4 at 3.19 Å) [distorted LaO₁₂ cuboctahedron]", "Mg": "6 O (4 at 2.09 and 2 at 2.10 Å) [MgO₆ octahedron, angles 86 to 94°]", "Ru": "6 O at 1.97 Å [RuO₆ octahedron, angles 86 to 94°]", "O1": "1 Ru at 1.97 Å, 1 Mg at 2.10 Å, 2 Ra at 2.82 Å and 2 La at 2.82 Å", "O2": "1 Ru at 1.97 Å, 1 Mg at 2.09 Å, 2 La at 2.52 and 3.19 Å and 2 Ra at 2.75 and 2.99 Å"}, "shortest_distances_of_other_pairs_Å": {"Ra–Mg": 3.48, "Ra–Ru": 3.48, "La–Mg": 3.48, "La–Ru": 3.48, "Ra–La": 3.99, "Mg–Ru": 3.99}, "lowest_mixture_of_other_formulas": [{"formula": "La3Mg2RuO9", "space_group": "P2_1/c", "share_of_atoms": 0.5, "formation_energy_eV_per_atom": -2.994, "structure_is_by_analogy": true}, {"formula": "Ra3MgRu2O9", "space_group": "P6_3/mmc", "share_of_atoms": 0.5, "formation_energy_eV_per_atom": -2.264, "structure_is_by_analogy": true}], "energy_above_that_mixture_meV_per_atom": 48}, "notes_on_the_results": {"notes": ["Through its 12 O, Ra shares faces with 6 La, 4 Mg and 4 Ru, and corners with 12 Ra. Through its 12 O, La shares faces with 6 Ra, 4 Mg and 4 Ru, and corners with 12 La. Through its 6 O, Mg shares faces with 4 Ra and 4 La, and corners with 6 Ru. Through its 6 O, Ru shares faces with 4 Ra and 4 La, and corners with 6 Mg.", "The formation energy is relative to bcc Ra, double hcp La, hcp Mg, hcp Ru and O₂ molecules.", "The relaxed crystal is itself among the listed phases, one built by analogy with a form of BaLaMgRuO₆.", "Without a U, the gap in r²SCAN of a compound with moments on an open d shell can be several times too narrow."]}, "run_times": {"relaxation_and_ground_state": ["The learned potential PET-MAD, first guess at the structure, which DFT may not use (10 atoms): 13 s on 4 vCPUs (AMD EPYC).", "r²SCAN single point, 7 runs: from 11 s (10 atoms, 4×4×4 k-mesh, spin-polarised) to 86 s (10 atoms, 300 k-points, spin-polarised) on 4 vCPUs, summing to 4.2 min.", "r²SCAN single point, 2 runs (20 atoms, spin-polarised): 10 s (32 k-points, light settings) and 40 s (150 k-points) on 16 vCPUs.", "r²SCAN relaxation, 2 runs (spin-polarised): 53 s (10 atoms, 5×5×5 k-mesh, 8 steps) and 2.8 min (20 atoms, 150 k-points, 5 steps) on 16 vCPUs (Intel Xeon).", "r²SCAN single point with band energies, 2 runs (20 atoms, 150 k-points, spin-polarised): 43 s (bands at 10 k-points) and 51 s (bands at 77 k-points) on 16 vCPUs.", "r²SCAN single point with band energies (20 atoms, 30 k-points, bands at 9 k-points, spin-polarised): 42 s on 4 vCPUs (AMD EPYC).", "r²SCAN+SOC single point with band energies (20 atoms, 30 k-points, bands at 9 k-points): 51 s on 16 vCPUs (AMD EPYC).", "Together these used 2.2 vCPU-hours."]}}